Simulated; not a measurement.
{"formula": "Rb2CrSe2", "space_group": "Ibam", "property": "refractive index and optical absorption", "method": {"name": "r²SCAN+rVV10 by independent particles, moved to HSE06's gap, without excitons, local fields, phonons or spin–orbit coupling", "program": "dft", "known_error": "We have no test on magnets, and in our tests on 54 other crystals with direct gaps over 1.2 eV, it missed the refractive index measured below the gap by 3% on average."}, "notes": ["HSE06 can open a false gap in a magnetic chalcogenide, pnictide or intermetallic compound of V, Cr, Fe, Co or Ni that is really a metal, or make a real gap far too wide: in one of our tests three times the measured one.", "The onsets share the error of HSE06's gap. In our tests on 44 magnetic insulators of 3d metals, HSE06 missed the measured gap, mostly an edge of absorption, by 0.7 eV on average, and was usually too wide.", "Coordinates of k are in the reciprocal axes of the conventional cell.", "The remaining notes are on the crystal's structure and ground state.", "Without a U, the gap in r²SCAN+rVV10 of a compound with moments on an open d shell can be several times too narrow.", "r²SCAN+rVV10 can choose the wrong magnetic order, or give one to a crystal that really has none."], "caution": "Some of these results are doubtful; see the notes after them.", "structure": {"cell": {"a": 6.938, "b": 14.091, "c": 6.567}, "sites": [["Rb", "8j", 0.1594, 0.3539, 0], ["Cr", "4a", 0, 0, 0.25], ["Se", "8j", 0.1621, 0.1101, 0]], "relaxed_in": "r²SCAN+rVV10", "starting_structure": "a calculated one from the Alexandria database"}, "values": {"refractive_index_at_long_wavelengths": 2.01, "electronic_permittivity": 4.06, "refractive_index_at_589_nm": 2.23, "refractive_index_at_589_nm_by_polarisation": {"along a": 2.1, "along b": 2.3, "along c": 2.29}, "birefringence_at_long_wavelengths": 0.149, "birefringence_at_589_nm": 0.201, "abbe_number": null, "onset_of_direct_absorption_at_1_per_μm_eV": 2.19, "onset_above_band_gap_eV": 0.0, "onset_of_direct_absorption_at_10_per_μm_eV": 2.27, "direct_absorption_at_589_nm_per_μm": 0, "efficiency_of_an_ideal_solar_cell_0.5_μm_thick_by_direct_absorption_percent": 13.1}, "ground_state": {"method": "r²SCAN+rVV10", "program": "dft", "energy_above_hull_meV_per_atom": 35, "magnetic_order": "antiferromagnetic"}, "notes_on_the_results": {"notes": ["Every transition is moved up by 1.36 eV, which makes the least direct gap 2.19 eV, as in HSE06. That is also its band gap.", "The transition across r²SCAN+rVV10's least direct gap, at the zone-boundary point k = (0, 0.5, 0.5), is weak: its Kane energy 2|p|²/m is 0.03 eV, as a mean over polarisations (0.00 along a, 0.06 along b and 0.01 along c). The first transition at that point whose mean Kane energy is 1 eV or more lies 2.82 eV higher. But absorption is strong just above that gap, so the transition across the least direct gap doesn't describe the edge.", "The polarisations' onsets lie close together: their spread, from where one reaches 1 per μm to where all do, is 0.01 eV.", "Up to 9 eV, the mean ε₂, smoothed by 0.1 eV, has 5 peaks, of which the lowest in energy and the most prominent are 0.98 at 2.3 eV, 3.6 at 4.7 eV, 5.4 at 7.0 eV and 4.4 at 8.2 eV.", "The mean index doesn't rise from 656 nm to 486, where it is 2.13 and 2.06, so it has no Abbe number.", "Sunlight (AM1.5G) offers 10.8 mA/cm² above the band gap of 2.19 eV, of which a film 500 nm thick on a mirror, with no reflection at its front, absorbs 7.6. With only the radiative loss of a perfect absorber with that gap, a film's efficiency would be 13.1%. That is as uncertain as the absorption near the edge.", "The shift exceeds the gap that it corrects, so the strength of the absorption near the edge is uncertain. Where that absorption is strong, the index is uncertain too, even at long wavelengths. In a magnet one shift for all transitions is crude, and those within an ion's own shell, which colour many such crystals, are missing.", "The remaining notes are on the crystal's structure and ground state.", "The crystal lies 35 meV per atom above another structure of this formula, one from our own calculations in space group Immm."]}, "run_times": {"this_property": ["HSE06 single point with band energies (10 atoms, 32 k-points, bands at 5 k-points, spin-polarised): 84 s on 16 vCPUs (Intel Xeon).", "r²SCAN+rVV10 single point with independent-particle optics (10 atoms, 128 k-points, 130 bands, k·p interpolation between the k-points, spin-polarised): 80 s on 16 vCPUs (Intel Xeon).", "r²SCAN+rVV10 single point with independent-particle optics (10 atoms, 128 k-points, 1 k-point for the optics, 27 empty bands, spin-polarised): 50 s on 16 vCPUs (Intel Xeon).", "Together these used 57 vCPU-minutes."]}}